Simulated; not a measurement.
{"formula": "Mo2Pt", "space_group": "C2/m", "property": "Bader charges", "method": {"name": "r²SCAN, with Bader's analysis of the density", "program": "our DFT code", "known_error": "In our tests on over 100 crystals, our DFT code's and VASP's mean charges of an element differed by 0.01 e in the median, and by about 0.3 e at most, in perchlorates, where our DFT code's match a calculation with all the electrons."}, "notes": ["A Bader charge is not an oxidation state: in a salt it's usually smaller, and in an alloy it also counts how the atoms share the space.", "Our own script averages the atoms' charges, and gives any maximum of the density on a bond between two like atoms of a non-metal or metalloid to those atoms.", "Electrons between the atoms, as in an electride, count as an atom's unless the density has a maximum there.", "The values leave out spin–orbit coupling."], "structure": {"cell": {"a": 10.479, "b": 2.672, "c": 6.761, "beta": 103.3}, "sites": [["Mo", "4i", 0.1355, 0, 0.0205], ["Mo", "4i", 0.1913, 0, 0.6409], ["Pt", "4i", 0.4691, 0, 0.6923]], "relaxed_in": "r²SCAN", "starting_structure": "a calculated one from the Alexandria database"}, "values": {"mean_charges_e": {"Mo": 0.48, "Pt": -0.95}, "mean_basin_volumes_Å3": {"Mo": 14.2, "Pt": 17.6}}, "ground_state": {"method": "r²SCAN", "program": "our DFT code", "energy_above_hull_meV_per_atom": 94, "magnetic_order": "none"}, "run_times": {"this_property": ["Our DFT code, r²SCAN single point with Bader charges (6 atoms, 960 k-points): 38 s on 4 vCPUs (Intel Xeon)."]}}